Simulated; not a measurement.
{"formula": "RhSbSe", "space_group": "Pmn2_1", "property": "Mössbauer parameters", "of": {"nucleus": "121Sb"}, "method": {"name": "r²SCAN", "program": "dft", "known_error": "In our tests its isomer shifts missed 16 measured ones by 0.5 mm/s on average, and its quadrupole couplings missed 83 measured ones of various elements, three of them Sb's, by 10% in the median."}, "notes": ["The parameters are for atoms at rest. Velocities are for the γ ray of 37.13 keV. The coupling is eQVzz, for the ground level's tabulated quadrupole moment Q of −543 mb (Stone, IAEA, INDC(NDS)-0833, 2021).", "The isomer shift is against InSb, from the density at the nucleus by a straight line that is fitted to the measured shifts of 16 sites. In our tests that line put InSb itself at +0.47 mm/s, and not at zero. How well it ranks similar crystals hasn't been tested.", "Spin–orbit coupling is left out, which can move the gradients at and beside Sb. In our tests it moved some heavy elements' by next to nothing, and Bi's in Bi₂Se₃ by over half."], "values": {"sites": {"Sb": {"isomer_shift_mm_per_s": -0.18, "quadrupole_coupling_mm_per_s": -15.33, "Vzz_1e21_V_per_m2": 35.0, "asymmetry": 0.17, "Vzz_axis": "towards a neighbouring Se"}}}, "structure": {"cell": {"a": 3.895, "b": 5.142, "c": 6.226}, "sites": [["Rh", "2a", 0, 0.2431, 0], ["Sb", "2a", 0, 0.4635, 0.372], ["Se", "2a", 0, 0.0481, 0.6276]], "relaxed_in": "r²SCAN", "starting_structure": "a calculated one from the Alexandria database"}, "ground_state": {"method": "r²SCAN", "program": "dft", "energy_above_hull_meV_per_atom": 13, "magnetic_order": "none"}, "notes_on_the_results": {"notes": ["By Löwdin's projections, Sb's valence shell holds 1.64 s and 3.05 p electrons, of which the p orbital along the axis of Vzz holds 0.81 electrons, and the two across it 1.12 each on average. These counts move charge from anions to cations, so they compare only between sites with like neighbours, and to about 0.03 electron. In our tests such counts followed large changes of a gradient, but not always those of about 10%. In a few test crystals an s electron was worth about −19 mm/s of shift, and a p electron +1.", "The remaining notes are on the crystal's structure and ground state.", "The crystal lies 13 meV per atom above another structure of this formula, one from the Materials Project in space group P2_13."]}, "run_times": {"this_property": ["r²SCAN single point with electric field gradients (6 atoms, 3,240 k-points): 23 s on 16 vCPUs (AMD EPYC).", "r²SCAN single point with electric field gradients (6 atoms, 1,512 k-points): 67 s on 4 vCPUs (Intel Xeon).", "r²SCAN single point (6 atoms, 704 k-points): 53 s on 4 vCPUs (Intel Xeon).", "Together these used 14 vCPU-minutes."]}}